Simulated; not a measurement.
{"fragment": "SiI3", "formula": "SiI3", "face": "NiSi(010)", "about": "Part of a network of reactions for the thermal atomic layer deposition of NiSi on itself. The slab was cut from the crystal at rev-vdW-DF2's lattice (a = 5.156, b = 3.364, c = 5.600 Å), and is 6.7 Å thick, with its lowest 40% of atoms held and Ni and Si outermost. In rev-vdW-DF2 its surface energy is 16% above that of the lowest face that was tried, (111), at chemical potentials midway between those of the film's equilibria with its two neighbouring solids. In rev-vdW-DF2's tests of this slab with Cl, CO and an adatom, a finer k-mesh than the energies' moved an energy of adsorption by up to 0.01 eV (0.9%), a wider cell (where the site was the same) by 0.05 eV (3.9%), and more held layers by 0.03 eV (2.3%), where the percentages are of those energies' mean size. Large adsorbates in the wide cell also shift the top atoms sideways, by up to 0.5 Å, which those tests don't cover. ", "method": "Plane-wave PAW DFT. rev-vdW-DF2 made the structures and vibrations, from starts that learned potentials proposed, and r²SCAN+rVV10, optB88-vdW and RPBE are single points on those structures. optB88-vdW is close kin to rev-vdW-DF2, so their agreement shows little, and RPBE has no dispersion, so it binds large fragments too weakly. A star marks what is adsorbed. Each fragment is alone in its cell on a clean face, where a film that grows is crowded and rough. Energies are electronic, with no zero-point energy unless they say so. The slab is Ni40Si40, with its lowest 32 atoms held, in a cell of 1.16 nm² by 22.5 Å, with a dipole correction. Its k-mesh is 2×2 shifted for structures and 3×3 shifted for energies, which are extrapolated from a Gaussian smearing of 0.2 eV. Each energy had a search for lower electronic states. rev-vdW-DF2's also tested for a magnet, and the other methods have spin only where it found one. Free molecules and solids were relaxed in rev-vdW-DF2 too, in cells and meshes of their own, and each method has one cutoff for them and the slab. Atoms count as bonded within 1.22 times the sum of their covalent radii plus 0.1 Å, and hollows of different stacking aren't told apart. Wavenumbers are with the slab held still, so by the reduced mass the stretch of a bond to one of its atoms is too low, by up to about half where that atom is much the lighter.", "search": "The learned potential PET-MAD relaxed 112 starts, which were made by docking it at random sites. It then tried 64 changes to the lowest. Another learned potential relaxed 144 more starts. DFT relaxed 5 of the proposed structures.", "known_errors": ["Against 9 binding energies of H, O and small molecules on Ru, Rh and Ir, derived from measurements, the mean absolute error was 0.33 eV (29% of the mean size) in rev-vdW-DF2, 0.49 (43%) in r²SCAN+rVV10, 0.33 (29%) in optB88-vdW and 0.29 (25%) in RPBE. In rev-vdW-DF2, all of them were too strong. RPBE's error is mostly that of NH₃ and two alkanes, which it binds too weakly or not at all. In rev-vdW-DF2, 7 differences between them of over 0.2 eV (0.61 on average) were 25% off, and 100% had the right sign. So rev-vdW-DF2 missed our pass mark (0.2 eV and 25%, with differences under 50% off and 85% right in sign). Trends between faces are barely tested. No measured case had a halogen, a precursor or a large ligand, or was on Mo or a compound.", "A random 75 early fragments were searched again, about three times as hard and from another seed. In rev-vdW-DF2 that found a state over 0.1 eV lower (3% of a mean formation energy) in 6 of them, by at most 0.8 eV. The larger ones among them had had about 50 to 65 starts on PET-MAD, where later ones have 112."], "first_starts_that_became_something_else_on_PET-MAD": {"SiI2* + I*": 32, "SiI* + 2 I*": 21, "3 I* + Si*": 3}, "formation_energy_eV": {"reaction": "3 HI(g) + SiH4(g) → SiI3* + 3.5 H2(g)", "rev-vdW-DF2": -4.08, "r²SCAN+rVV10": -4.2, "optB88-vdW": -4.08, "RPBE": -2.22, "range": "1.98 eV, 54% of their mean size (0.12 eV without RPBE)", "signs": "agree"}, "in_rev-vdW-DF2": {"bonded": "I to 1 Ni (×2); Si to 1 Si; I to 1 Ni and 2 Si", "bonds_to_the_slab_Å": {"I1–Ni(s)": [2.65], "Si2–Si(s)": [2.4], "I3–Ni(s)": [2.61], "I4–Si(s)": [2.73, 3.09], "I4–Ni(s)": [2.86]}, "own_bonds_Å": {"I1–Si2": 2.82, "Si2–I3": 2.7, "Si2–I4": 3.06}, "bader_charge_e": -0.46, "bader_charges_e": {"I1": -0.3, "Si2": 0.44, "I3": -0.3, "I4": -0.29}, "work_function_eV": {"clean": 5.01, "with_it": 4.83}, "d_band_centre_of_the_bonded_atoms_when_clean_eV": -1.77, "largest_move_of_a_slab_atom_Å": 0.26, "wavenumbers_cm-1": "31 33 40 51 58 74 84 90 92 169 205 265", "poses_and_their_eV_above_it_on_the_structures_mesh": [["I to 1 Ni (×2); Si to 1 Si; I to 1 Ni and 2 Si", 0.0], ["Si to 1 Si; I to 1 Ni (×2)", 0.28], ["I to 1 Ni (×2); Si to 1 Si", 0.28]], "structure_Å": "I1 0.00 0.00 2.27; Si2 -0.71 -2.72 2.45; I3 -3.40 -2.59 2.47; I4 -0.90 -5.75 2.07; Ni(s) 1.16 -0.87 0.05; Si(s) -0.36 -2.63 0.08; Ni(s) -4.05 -3.47 0.10; Si(s) -0.36 -7.85 -0.14; Si(s) -2.52 -5.18 -0.06; Ni(s) 1.07 -6.05 0.01"}, "doubts": ["Some of these results are doubtful; see the notes after them."], "notes_on_the_results": {"doubts": ["In DFT 1 of its 5 starts didn't stay whole, and the lowest of those became SiI* + 2 I*, so this minimum may be a high and short-lived one, whose energy is no guide to how strongly the face binds it."]}, "run_times": ["a search for a fragment's poses with the learned potential PET-MAD (84 atoms): 419 s on 16 vCPUs (AMD EPYC).", "relaxations with a learned potential, and not DFT (84 atoms): 13 s on one shared H100.", "rev-vdW-DF2 relaxation of a slab, 6 runs (80 to 84 atoms): 40 to 266 s each on 16 vCPUs (AMD EPYC, Intel Xeon).", "rev-vdW-DF2 single point on a slab, with a search for lower electronic states, 3 runs (80 to 84 atoms): 25 to 288 s each on 16 vCPUs (AMD EPYC, Intel Xeon).", "r²SCAN+rVV10 single point on a slab, with a search for lower electronic states, 2 runs (80 to 84 atoms): 243 to 261 s each on 16 vCPUs (Intel Xeon).", "optB88-vdW single point on a slab, with a search for lower electronic states, 2 runs (80 to 84 atoms): 48 to 109 s each on 16 vCPUs (AMD EPYC, Intel Xeon).", "RPBE single point on a slab, with a search for lower electronic states, 2 runs (80 to 84 atoms): 28 to 44 s each on 16 vCPUs (AMD EPYC, Intel Xeon).", "rev-vdW-DF2 force constants of an adsorbate by finite differences in the DFT code (84 atoms): 608 s on 16 vCPUs (Intel Xeon)."]}